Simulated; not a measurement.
{"formula": "Sc6NiSe2", "space_group": "P-62m", "property": "optical response and colour of a metal", "method": {"name": "r²SCAN", "program": "dft", "known_error": "In our tests on 21 metals, its reflectance near 633 nm missed the measured one by 4 percentage points in the median, but by 19 to 28 in copper, TiN and AuAl₂, and in an earlier test by 38 in VN."}, "notes": ["The spectrum is that of independent particles, without local fields or spin–orbit coupling. The free electrons' damping isn't calculated, but taken as 0.1 eV. The transitions between bands are smeared by 0.1 eV, and their lifetimes, which would smooth peaks and dips, are left out.", "A reflectance is a flat surface's at normal incidence, and the colour is that of its mirror reflection in daylight. They and ε are means over polarisations. The film is free-standing and has that mean ε, and the sunlight is AM1.5G. The sphere is far smaller than the wavelength, and a value for a range is a mean over photon energy.", "These are the figures of the magnetic order that is given, and can change much with that order. The plasma energy and colour can be far off if the moments are false.", "The lowest plasmon is taken as the first energy at which ε₁ rises through zero with an ε₂ under 2, or under 5 if that zero is sharp. The strongest peak of energy loss can lie far higher. Over 8 eV ε₁ often grazes zero, so the plasmon can be many eV wide, and another zero could have counted. Its energy hasn't been tested against measurement."], "caution": "The crystal's structure or ground state is in some doubt; see the notes after the results.", "structure": {"cell": {"a": 7.467, "c": 3.651}, "sites": [["Sc", "3f", 0.4005, 0, 0], ["Sc", "3g", 0.7542, 0, 0.5], ["Ni", "1a", 0, 0, 0], ["Se", "2d", "1/3", "2/3", 0.5]], "relaxed_in": "r²SCAN", "starting_structure": "a calculated one from the Alexandria database"}, "values": {"unscreened_plasma_energy_of_free_electrons_eV": 2.22, "least_unscreened_plasma_energy_over_polarisations_eV": 1.39, "polarisation_of_plasmon_and_onset": "along c", "lowest_plasmon_eV": 10.03, "interband_onset_eV": null, "reflectance_percent": {"450 nm": 42, "550 nm": 46, "633 nm": 51, "650 nm": 52}, "permittivity_at_633_nm": {"ε1": -1.1, "ε2": 15}, "interband_ε2": {"0.5 eV": 47, "0.75 eV": 33, "1 eV": 24, "1.25 eV": 27, "1.5 eV": 22, "2 eV": 14, "3 eV": 11, "5 eV": 7.2}, "plasmonic_quality_−ε1/ε2_at_633_nm": 0.07, "colour_CIELAB": {"L*": 74, "a*": 2, "b*": 5, "C*": 5}, "sunlight_absorbed_by_an_opaque_piece_percent": 48, "daylight_through_a_10_nm_film_percent": 34, "width_of_hyperbolic_range_eV": 0.0, "absorption_of_a_small_sphere_in_water_um2_per_um3": {"400 to 700 nm": 20, "700 to 1350 nm": 5.9}, "mean_interband_ε2_from_800_to_2500_nm": 30}, "ground_state": {"method": "r²SCAN", "program": "dft", "energy_above_hull_meV_per_atom": 75, "magnetic_order": "ferromagnetic", "kind_of_order_is_decided_in_this_method": false}, "notes_on_the_results": {"notes": ["The free electrons' plasma energy is 2.22 eV (1.4 across c and 3.3 along c). The plasmon is given for light polarised along c, where the crystal conducts best. That polarisation's ε₁ first rises through zero at 0.92 eV, but with an ε₂ of 22 that is too damped to count as a plasmon. The lowest zero that is sharp, or has little loss, is the plasmon at 10.03 eV.", "For light polarised along c, the ε₂ of the transitions between bands is already over 1 at 0.3 eV, the lowest energy that is looked at, so no onset is given. A clear window, in which it stays under 1 just above the plasmon, is looked for only where the plasmon lies under 5 eV.", "At 633 nm, by axis, ε is 0.92 + 16i across c and −5.0 + 13i along c. Depending on the polarisation, it reflects 49% across c and 56% along c, a contrast of 7 points.", "The absorption of a small sphere of it in water has no strong, clear peak between 0.5 and 5 eV, but rises to 59 μm² per μm³ by 5 eV. The sphere's plasmon needs ε₁ near −3.5 and a small ε₂.", "From 1.29 eV to 2.60 eV, ε₁ is negative for one polarisation and positive for another, and that is the widest of several such stretches. But to count as hyperbolic it has to be larger in size than ε₂ in both, and no such range is 0.05 eV wide. Within that stretch it comes nearest at 2.36 eV, where ε is 2.3 + 14i across c and −1.9 + 8.4i along c.", "The remaining notes are on the crystal's structure and ground state.", "The magnetic order is undecided, since the lowest states are too close to rank with confidence. DFT often gives a metal weak moments that the real one lacks, so this one's may not be real."]}, "run_times": {"this_property": ["r²SCAN single point with independent-particle optics (9 atoms, 686 k-points, 149 bands, k·p interpolation between the k-points, spin-polarised): 3.1 min on 4 vCPUs (AMD EPYC)."]}}